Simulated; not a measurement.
{"formula": "MgRu2Ge2", "space_group": "P4/mbm", "property": "plasma frequency and Fermi velocity", "method": {"name": "r²SCAN", "program": "The DFT code and BoltzTraP2 26.3.1", "known_error": "In our tests on 28 metals, its plasma frequencies missed the measured ones by 13% in the median and were mostly too high, most of all in the magnets Fe and FeSn, at 1.7 and 2.6 times the measured."}, "notes": ["BoltzTraP2 interpolated the bands from 345 irreducible k-points. The sums over the Fermi surface are at 300 K, without spin–orbit coupling. The plasma frequency is Drude's, unscreened. All electrons are taken to have one mean free path λ, which isn't calculated. Correlations that make electrons heavier are left out."], "values": {"plasma_frequency_eV": 4.31, "rms_fermi_velocity_1e5_m_per_s": 5.53, "resistivity_times_mean_free_path_1e-16_ohm_m2": 15.1, "lowest_plasma_frequency_eV": 4.09, "highest_plasma_frequency_eV": 4.72, "resistivity_times_mean_free_path_along_best_axis_1e-16_ohm_m2": 12.6, "resistivity_times_mean_free_path_along_worst_axis_1e-16_ohm_m2": 16.7}, "structure": {"cell": {"a": 7.127, "c": 2.924}, "sites": [["Mg", "2a", 0, 0, 0], ["Ru", "4h", 0.1515, 0.6515, 0.5], ["Ge", "4g", 0.3569, 0.8569, 0]], "relaxed_in": "r²SCAN", "starting_structure": "a calculated one from the Alexandria database"}, "ground_state": {"method": "r²SCAN", "program": "dft", "energy_above_hull_meV_per_atom": 79, "magnetic_order": "none"}, "notes_on_the_results": {"notes": ["The plasma frequency is 4.09 eV in the ab plane and 4.72 along c, with a root mean square of 4.31. On their own k-mesh, these sums have 0.35 states per eV and atom at the Fermi level.", "The resistivity times λ is 16.7 × 10⁻¹⁶ Ω m² in the ab plane and 12.6 along c, with a harmonic mean of 15.1."]}, "run_times": {"this_property": ["r²SCAN single point with band energies (10 atoms, 288 k-points, bands at 66 k-points): 18 s on 4 vCPUs (AMD EPYC).", "r²SCAN single point with band energies, 4 runs (10 atoms, 288 k-points): from 11 s to 16 s (both of those: bands at 320 k-points) on 16 vCPUs (AMD EPYC), summing to 53 s.", "BoltzTraP2, band interpolation and Boltzmann transport, 3 runs (10 atoms, 6 bands): from 3 s (66 irreducible k-points) to 4 s (345 irreducible k-points) on 4 vCPUs (AMD EPYC), summing to 11 s.", "Together these used 16 vCPU-minutes."]}}